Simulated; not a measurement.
{"formula": "Ba3GeS5", "space_group": "I4/mcm", "property": "band gap", "method": {"name": "HSE06, without phonons or spin–orbit coupling, but for the values that name the coupling", "program": "dft", "known_error": "In our tests on 150 semiconductors to which it gave 1 to 4 eV, HSE06 missed the measured gap by 0.3 eV on average, and was up to about 1 eV too narrow in ionic ones."}, "notes": ["Coordinates of k are in the reciprocal axes of the conventional cell."], "values": {"band_gap_eV": 2.74, "gap_type": "direct", "valence_top_at": "zone-boundary point k = (0, 0, 1)", "conduction_bottom_at": "zone-boundary point k = (0, 0, 1)", "least_direct_gap_eV": 2.74, "band_gap_with_spin_orbit_eV": 2.74}, "measured": ["Measured on Ba3GeS5 (orthorhombic, Pnma): band gap 3.0 eV (single crystal)."], "structure": {"cell": {"a": 8.416, "c": 13.759}, "sites": [["Ba", "4a", 0, 0, 0.25], ["Ba", "8h", 0.1638, 0.6638, 0], ["Ge", "4b", 0, 0.5, 0.25], ["S", "4c", 0, 0, 0], ["S", "16l", 0.1453, 0.6453, 0.3482]], "relaxed_in": "r²SCAN+rVV10", "starting_structure": "a calculated one from the Alexandria database"}, "ground_state": {"method": "r²SCAN+rVV10", "program": "dft", "energy_above_hull_meV_per_atom": 18, "band_gap_eV": 2.1, "magnetic_order": "none"}, "notes_on_the_results": {"notes": ["Spin–orbit coupling doesn't change the gap in r²SCAN on this structure, and so is taken not to change HSE06's.", "The remaining notes are on the crystal's structure and ground state.", "The crystal lies 18 meV per atom above another structure of this formula, a measured one (COD 1562237) in space group Pnma."]}, "run_times": {"this_property": ["HSE06 single point with band energies (18 atoms, 3×3×3 k-mesh, bands at 5 k-points): 32 s on 16 vCPUs (AMD EPYC).", "r²SCAN single point, 2 runs (18 atoms): 10 s (3×3×3 k-mesh) and 13 s (75 k-points) on 4 vCPUs (AMD EPYC).", "r²SCAN single point with band energies (18 atoms, 3×3×3 k-mesh, bands at 38 k-points): 9 s on 16 vCPUs (AMD EPYC).", "r²SCAN single point with band energies (18 atoms, 3×3×3 k-mesh, bands at 11 k-points): 18 s on 4 vCPUs (Intel Xeon).", "r²SCAN+SOC single point with band energies (18 atoms, 3×3×3 k-mesh, with a search for the band edges over many further k-points): 19 s on 16 vCPUs (AMD EPYC).", "Together these used 19 vCPU-minutes.", "Of these, the runs added for a study of the band edges with spin–orbit coupling (methods run: r²SCAN, r²SCAN+SOC) used 10 vCPU-minutes.", "A calculation may also rest on runs that weren't added for it."]}}